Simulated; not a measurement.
{"formula": "KInSn2Br6", "space_group": "C2/c", "property": "Mössbauer parameters", "of": {"nucleus": "119Sn"}, "method": {"name": "r²SCAN+rVV10", "program": "dft", "known_error": "In our tests its isomer shifts missed 27 measured ones by 0.12 mm/s on average, and its splittings were typically a quarter off, and too large for tin(II)."}, "notes": ["The parameters are for atoms at rest. Velocities are for the γ ray of 23.87 keV. The splitting has the sign of eQVzz, for the excited level's tabulated quadrupole moment Q of −132 mb (Stone, IAEA, INDC(NDS)-0833, 2021).", "The isomer shift is against CaSnO₃ or SnO₂, from the density at the nucleus by a straight line that is fitted to the measured shifts of 27 sites. How well it ranks similar crystals hasn't been tested.", "Spin–orbit coupling is left out, which can move the gradients at and beside In and Sn. In our tests it moved some heavy elements' by next to nothing, and Bi's in Bi₂Se₃ by over half.", "The remaining notes are on the crystal's structure and ground state.", "The gap of a halide in r²SCAN+rVV10 is typically 25 to 35% too narrow, by our tests."], "caution": "The crystal's structure or ground state is in some doubt; see the notes after the results.", "values": {"sites": {"Sn": {"isomer_shift_mm_per_s": 3.98, "quadrupole_splitting_mm_per_s": 0.75, "Vzz_1e21_V_per_m2": -8.47, "asymmetry": 0.68, "Vzz_axis": "at 15° to its shortest bond (to Br)"}}}, "structure": {"cell": {"a": 16.831, "b": 10.92, "c": 7.968, "beta": 115.77}, "sites": [["K", "4e", 0, 0.1397, 0.25], ["In", "4e", 0, 0.6815, 0.25], ["Sn", "8f", 0.2403, 0.4472, 0.6045], ["Br", "8f", 0.1073, 0.4459, 0.1941], ["Br", "8f", 0.1704, 0.2257, 0.6215], ["Br", "8f", 0.1182, 0.1022, 0.0276]], "relaxed_in": "r²SCAN+rVV10", "starting_structure": "a calculated one from the Alexandria database"}, "ground_state": {"method": "r²SCAN+rVV10", "program": "dft", "energy_above_hull_meV_per_atom": 53, "magnetic_order": "none"}, "notes_on_the_results": {"notes": ["By Löwdin's projections, Sn's valence shell holds 1.93 s and 1.48 p electrons, of which the p orbital along the axis of Vzz holds 0.54 electrons, and the two across it 0.47 each on average. These counts move charge from anions to cations, so they compare only between sites with like neighbours, and to about 0.03 electron. In our tests an imbalance of under 0.2 electron followed the gradient poorly. In a few test crystals an s electron was worth about +3.6 mm/s of shift, and a p electron −0.4.", "The remaining notes are on the crystal's structure and ground state.", "The crystal's relaxation moved far from the starting structure."]}, "run_times": {"this_property": ["r²SCAN+rVV10 single point with electric field gradients (20 atoms, 72 k-points): 13 s on 16 vCPUs (Intel Xeon).", "r²SCAN+rVV10 single point (20 atoms, 72 k-points): 24 s on 16 vCPUs (Intel Xeon).", "Together these used 9.9 vCPU-minutes."]}}